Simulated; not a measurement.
{"formula": "MgAg3Au2", "space_group": "R32", "property": "electric field gradients and quadrupole couplings", "method": {"name": "r²SCAN", "program": "dft", "known_error": "In our tests on 74 crystals, 83 quadrupole couplings of various elements lay typically 10% from the measured ones, and within 25% four times in five, though small ones can be far off."}, "notes": ["Spin–orbit coupling is left out, which can move the gradients at and beside Au. In our tests it moved some heavy elements' by next to nothing, and Bi's in Bi₂Se₃ by over half."], "caution": "Some of these results are doubtful; see the notes after them.", "values": {"sites": null}, "structure": {"cell": {"a": 4.998, "c": 14.457}, "sites": [["Mg", "3a", 0, 0, 0], ["Ag", "9e", 0.6692, 0, 0.5], ["Au", "6c", 0, 0, 0.3316]], "relaxed_in": "r²SCAN", "starting_structure": "a calculated one, made by putting other elements into a structure from the Materials Project or the Crystallography Open Database and relaxing it with the learned potential PET-OMat"}, "ground_state": {"method": "r²SCAN", "program": "dft", "energy_above_hull_meV_per_atom": 34, "magnetic_order": "none"}, "notes_on_the_results": {"notes": ["The gradients are for atoms at rest. Vzz is the tensor's principal value of largest size, in 10²¹ V/m², and η its asymmetry. C_Q is the size of eQVzz/h, for ¹⁹⁷Au, which has spin 3/2 and Q = +547 mb (Stone, IAEA, INDC(NDS)-0833, 2021). None is given as a value, since a gradient at Au didn't settle.", "The gradient at Au didn't settle, since its Vzz of about +0.46 changes by 0.39 on a coarser mesh of k-points.", "Vzz at other sites: Mg +0.90, Ag +4.16 (with η = 0.92, so of unsure sign).", "At another element's site that isn't called unsure, a coarser mesh of k-points may change the gradient by up to a quarter, or by 0.04 × 10²¹ V/m² where it is small."]}, "run_times": {"this_property": ["r²SCAN single point with electric field gradients (6 atoms, 17×17×17 k-mesh, 800 eV cutoff): 44 s on 16 vCPUs (AMD EPYC).", "r²SCAN single point with electric field gradients (6 atoms, 2,000 k-points, 800 eV cutoff): 68 s on 4 vCPUs (AMD EPYC).", "Together these used 16 vCPU-minutes."]}}